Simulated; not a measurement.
{"formula": "Ca5Si2O8(SO4)", "space_group": "Pnma", "property": "large polarons", "method": {"name": "r²SCAN, by Fröhlich's model and Feynman's solution of it, from the band masses, the Born charges and the vibrations at Γ", "program": "dft", "known_error": "In our tests on six simple semiconductors and halides, the electrons' coupling lay within 20% of the value that follows from measurements in five (listed by Devreese, arXiv:cond-mat/0004497) and was half of it in CuCl (whose measured phonon we took from memory), and holes, edges of d or f bands and compounds of Pb, Bi or Po weren't tested."}, "notes": ["Masses are in electron masses, at the polar phonons' energy from each band edge, and α is the Fröhlich coupling. The model leaves out short-range forces, which can trap a carrier whatever its α.", "Here k is in the reciprocal vectors of the cell that is given.", "The remaining notes are on the crystal's structure and ground state.", "The gap in r²SCAN is typically 20 to 30% too narrow, by our tests."], "structure": {"cell": {"a": 6.834, "b": 15.364, "c": 10.167}, "sites": [["Ca", "4c", 0.0482, 0.25, 0.1896], ["Ca", "8d", 0.1366, 0.5867, 0.5678], ["Ca", "8d", 0.144, 0.5963, 0.1589], ["Si", "8d", 0.1534, 0.5747, 0.8668], ["S", "4c", 0.0183, 0.25, 0.587], ["O", "4c", 0.2334, 0.25, 0.6015], ["O", "4c", 0.4556, 0.25, 0.0528], ["O", "8d", 0.0322, 0.1098, 0.0451], ["O", "8d", 0.0625, 0.6704, 0.3516], ["O", "8d", 0.1112, 0.0085, 0.7695], ["O", "8d", 0.1812, 0.0503, 0.4764], ["O", "8d", 0.2144, 0.6543, 0.7691]], "relaxed_in": "r²SCAN", "starting_structure": "a measured one from the Crystallography Open Database"}, "values": {"electron_frohlich_coupling": 3.07, "electron_polaron_binding_meV": 180, "electron_polaron_mass_m_e": 1.1, "hole_frohlich_coupling": 13.4, "hole_polaron_binding_meV": null, "hole_polaron_mass_m_e": null, "mean_longitudinal_polar_phonon_meV": 56}, "ground_state": {"method": "r²SCAN", "program": "dft", "energy_above_hull_meV_per_atom": 2, "magnetic_order": "none"}, "notes_on_the_results": {"notes": ["ε∞ is 2.76 and ε₀ is 8.58, and 1/ε∞ − 1/ε₀, as a mean over directions, is 0.245. The longitudinal polar modes that screen most lie between 27 and 140 meV. One mean stands for them only roughly.", "Electrons, at Γ: the conductivity mass is 0.58, and α uses ⟨√m⟩² = 0.57. Summed over the polar modes, α is 3.07, and with a mean phonon of 56 meV the length √(ħ/2mω) is 10.9 Å. The polaron is bound by 180 meV, and its mass is 1.1.", "Holes, at a point near k = (0, 0, 0.38): the conductivity mass is 9.2, and α uses ⟨√m⟩² = 11, over 2 bands. Summed over the polar modes, α is 13.44, and with a mean phonon of 56 meV the length √(ħ/2mω) is 2.5 Å. The polaron is bound by 1230 meV, and its mass is 6600. With the band's anisotropy, the coupling adds to the polaron's mass, to first order, as α = 16.70 would in a round band. The bands' mixing, which is left out, would make the polaron heavier. By direction and band, the masses run from about 3.6 to 60 or more, so one mass stands for them only roughly. The polaron's binding and mass count as no value, since so strongly coupled a carrier may well trap itself and hop, which a large polaron's model doesn't describe. At Γ the valence bands are within 0.02 eV of this edge, which a parabola with that conductivity mass wouldn't be, so the holes' values are rough.", "Each band within 0.12 eV of an edge is calculated out to 0.4 Å⁻¹ from it, and interpolated smoothly between the calculated directions. The conductivity mass is from the carriers' mean squared speed in those bands, by Boltzmann's weights. Their kT is set to two fifths of the phonons' energy, so that a parabolic band's current would be carried at that energy.", "For the coupling and the range of masses, a band is taken as a parabola in each direction, which understates α and the polaron's mass where it flattens further out. Where it doesn't reach the phonons' energy, the parabola is fitted where it comes nearest to that, and is rough. In the coupling, a split-off band counts by its Boltzmann factor at 300 K, or is left out if it's over 0.04 eV away and flat in some direction. A polaron's mass is the conductivity mass times the factor that Feynman's whole solution gives for the ellipsoid that best fits its band."]}, "run_times": {"this_property": ["r²SCAN DFPT Γ-point phonons, permittivity and Born charges with their ground state (80 atoms, 12 k-points, further k-points of its own for the field's response): 15 min on 16 vCPUs (Intel Xeon).", "r²SCAN single point with band energies, 2 runs (80 atoms, 12 k-points): 70 s (bands at 56 k-points) and 3.3 min (bands at 105 k-points) on 16 vCPUs (Intel Xeon).", "Together these used 5.3 vCPU-hours."]}}